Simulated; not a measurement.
{"formula": "BaNbTeO6", "space_group": "P-31c", "property": "relaxed structure and formation energy", "method": {"name": "r²SCAN", "program": "dft", "known_error": "On oxides and halides in our tests, it missed measured formation enthalpies by 0.07 eV per atom and volumes by 1% on average. Its competing phases and elements may have used any of our builds. Put on one zero, their energies agreed within 0.13 meV per atom in nine of ten, but about one magnetic run in fifty ended in another state."}, "notes": ["A learned potential took the relaxation's first steps, and DFT finished it. No distortion of lower symmetry was looked for, except any that an order of spins or orbitals brings, so the crystal may be unstable against one.", "The values with spin–orbit coupling rest on a further run, with no atom moved. All the others leave it out.", "The hull is built from a list of measured and predicted phases of these elements, in the same method. Most of those were relaxed by a learned potential and then loosely by DFT, which in a few left the potential's cell as it was.", "In our tests the cohesive energies of 22 transition metals missed by 0.4 eV per atom on average, and a compound carries its elements' errors in proportion.", "The states at the Fermi level are averaged over about 0.1 eV.", "The formation energy is relative to bcc Ba, bcc Nb, trigonal Te and O₂ molecules.", "Our list of phases has no other structure of this formula, so none was compared."], "caution": "Some of these results are doubtful; see the notes after them.", "values": {"formation_energy_eV_per_atom": -2.284, "energy_above_hull_meV_per_atom": 130, "cohesive_energy_eV_per_atom": 5.37, "band_gap_eV": 0.0, "states_at_fermi_level_per_eV_per_atom": 0.24, "unenhanced_sommerfeld_coefficient_mJ_per_K2_per_mol_of_atoms": 0.56, "density_g_per_cm3": 5.2, "volume_Å3_per_atom": 16.09, "magnetic_order": "none", "formation_energy_with_spin_orbit_eV_per_atom": -2.276, "band_gap_with_spin_orbit_eV": 0.0, "states_at_fermi_level_with_spin_orbit_per_eV_per_atom": 0.24, "dimensions_of_bonding": 3, "is_polar": false, "nearest_neighbours_Å": {"Nb–O": 2.01, "Te–O": 2.02, "Ba–O": 2.75}, "neighbours": {"Ba": "6 O at 2.75 Å [BaO₆ octahedron, angles 86 to 94°; 6 more O at 3.69 Å]", "Nb": "6 O at 2.01 Å [NbO₆ octahedron, angles 78 to 102°]", "Te": "6 O at 2.02 Å [TeO₆ octahedron, angles 77 to 102°]", "O": "1 Nb at 2.01 Å, 1 Te at 2.02 Å (Nb–O–Te 102°) and 1 Ba at 2.75 Å"}, "lowest_mixture_of_other_formulas": [{"formula": "Ba2Nb2TeO10", "space_group": "Pbca", "share_of_atoms": 0.833, "formation_energy_eV_per_atom": -2.686, "structure_is_from": "the Materials Project"}, {"formula": "TeO2", "space_group": "P4_32_12", "share_of_atoms": 0.167, "formation_energy_eV_per_atom": -1.056, "structure_is_from": "the Materials Project"}], "energy_above_that_mixture_meV_per_atom": 130}, "structure": {"cell": {"a": 5.436, "c": 11.316}, "sites": [["Ba", "2b", 0, 0, 0], ["Nb", "2c", "1/3", "2/3", 0.25], ["Te", "2d", "2/3", "1/3", 0.25], ["O", "12i", 0.0013, 0.3987, 0.1498]], "relaxed_in": "r²SCAN", "before_relaxation": {"source": "a calculated one from the Alexandria database", "space_group": "P-31c", "cell": {"a": 5.508, "c": 11.475}, "sites": [["Ba", "2b", 0, 0, 0], ["Nb", "2c", "1/3", "2/3", 0.25], ["Te", "2d", "2/3", "1/3", 0.25], ["O", "12i", 0.0017, 0.3983, 0.1496]]}}, "notes_on_the_results": {"notes": ["Through its 6 O, Ba shares corners with 6 Nb and 6 Te. Through its 6 O, Nb shares edges with 3 Te, and corners with 6 Ba. Through its 6 O, Te shares edges with 3 Nb, and corners with 6 Ba.", "No lower state came from starting with parallel spins.", "Its electrons could fill whole bands, but these overlap the next by at least 1.38 eV.", "By the formula's charges, its Te has a partly filled s shell, so in the real crystal those ions may split into two valences and open a gap. In our tests BaBiO₃, SrBiO₃ and BiO₂ were metals with one Bi site, but had gaps in lower forms with two."]}, "run_times": {"relaxation_and_ground_state": ["The learned potential PET-MAD, first guess at the structure, which DFT may not use (18 atoms): 12 s on 4 vCPUs (Intel Xeon).", "r²SCAN single point, 4 runs (18 atoms): from 15 s (108 k-points, light settings) to 20 s (48 k-points, spin-polarised) on 4 vCPUs (AMD EPYC), summing to 69 s.", "r²SCAN single point (18 atoms, 405 k-points): 11 s on 16 vCPUs (AMD EPYC).", "r²SCAN relaxation (18 atoms, 196 k-points, 6 steps): 13 s on 16 vCPUs (AMD EPYC).", "r²SCAN single point with band energies (18 atoms, 196 k-points, bands at 100 k-points): 10 s on 16 vCPUs (AMD EPYC).", "r²SCAN single point with density of states (18 atoms, 75 k-points, 600-point k-mesh for the density of states): 14 s on 16 vCPUs (AMD EPYC).", "r²SCAN+SOC single point with density of states (18 atoms, 75 k-points, 600-point k-mesh for the density of states): 25 s on 16 vCPUs (AMD EPYC).", "Together these used 25 vCPU-minutes."]}}